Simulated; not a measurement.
{"material": "NiAl on Ga₂AsP(001)", "family": "semiconductors under one contact", "design": {"semiconductor": "Ga2AsP", "face": "(001)", "contact": "NiAl"}, "name": "NiAl on Ga₂AsP(001)", "semiconductor": "Ga2AsP", "semiconductor_face": "(001)", "contact": "NiAl", "contact_structure": "CsCl type", "contact_space_group": "Pm-3m", "spin": "none, so any magnetic order is left out", "terminating_element": null, "segregated_element": null, "method": "Periodic cells of alternating semiconductor and contact, each with two interfaces and its own orientation of the contact, which takes the strain. The learned potential PET-MAD chose each cell's endings and arrangement. Our DFT code then relaxed all but the semiconductor's middle in r²SCAN (PAW, 480 eV). A barrier joins r²SCAN's Fermi level to the bulk's HSE06 band edges through the electrostatic potential in that middle, with spin–orbit coupling in the valence edge. It and the interface energy are means of the cell's two interfaces. The interface energy is against the bulk semiconductor and the strained contact, whose strain energy is the learned potential's, at the chemical potentials given, which are in the middle of any range that is left free, and against the pure element for any added atoms. That with no reservoir has each cell at the potentials that favour it least, of those that the two crystals allow with the difference between the two mixed elements held as given. A relaxation has settled once its forces are under 0.12 eV/Å and the next step promises under 0.03 eV, or once they are under 0.35 eV/Å and two steps have gained under 0.03 eV.", "check_against_measurements": {"summary": "The calculated electron barriers were compared with 84 published values, for cleanly laid metals and a few silicides on 16 semiconductors, and their difference between two semiconductors under one contact was 0.42 eV off (root mean square), or 0.38 eV without two partly finished cases. Diamond, SiC, GaN and ZnO were then set aside, as their barriers had been 0.6 to 1.2 eV off in separate checks of changing the contact, and on the other eleven it was 0.30 eV off, against 0.58 eV for predicting none, with barriers that were 0.16 eV too low on average, and nearly 0.4 eV on ZnS, ZnTe and CdTe. The difference between two contacts on one III–V crystal was worse than predicting none, and so was that between two nitrides or other such compounds on Si or Ge. On Ge, counting a later comparison, six of the seven contacts that were calculated under 0.35 eV measure 0.49 to 0.60. The ordered alloys, InAs, GaSb, AlSb, AlP, BP, BAs, BeTe, CdSe, the polar faces of CdS, compound contacts on any of these but Si and Ge, hole barriers, interface energies and the effect of changing the face are unchecked.", "properties": {"electron barrier": {"bar": "missed, with an error in a change of 0.42 eV, against a bar of 0.40 and 1.50 for predicting no change, once two partly finished cases are counted", "least_change_taken_as_resolved": "0.45 eV"}}, "failed": {"a barrier's change between two contacts on one III–V crystal": "an error in a change of 0.22 eV, against a bar of 0.40 and 0.17 for predicting no change", "a barrier's change between two nitrides or other such compounds on Si or Ge": "an error in a change of 0.36 eV, against a bar of 0.40 and 0.26 for predicting no change"}}, "notes": ["arsenic's chemical potential is against its layers as r²SCAN relaxed them, which lie much further apart than in grey arsenic", "every interface is clean and at 0 K; the search lets the outer 3 to 4 Å of each crystal mix, which for a reactive metal can take up most or all of the contact, as that may be only 11 Å thick", "the search is short and can miss the lowest arrangement, and the barriers have no image lowering or band bending", "the k-mesh is shifted to leave out the zone's centre, so states at a band's very edge aren't sampled; a negative barrier means that the Fermi level lies in the band, and its size is rough", "VASP supplied the band edges' small steps from the k-mesh to the true extrema, and the spin–orbit shift", "the two mixed elements' chemical potentials differ as the energies of formation of GaAs and GaP do, or as nearly as the contact allows", "Ga₂AsP is an ordered crystal, which stands for the alloy with equal parts"], "caution": "Some of these results are doubtful; see the notes after them.", "electron_barrier_eV": 1.14, "hole_barrier_eV": 0.67, "hse06_band_gap_eV": 1.81, "interface_energy_J_per_m2": 1.29, "interface_energy_with_no_reservoir_J_per_m2": 1.51, "values_are": "means over the cells", "cells_without_a_result": 0, "barrier_standard_error_eV": 0.07, "barrier_standard_error_is": "from the difference between a cell's two interfaces", "chemical_potentials_against_the_elements_eV": {"Ga": -0.44, "As": -0.44, "P": -0.59, "Ni": -0.68, "Al": -0.68}, "cells": [{"contact_face": "(100)", "contact_strains_percent": [-2.9, -2.9], "area_angstrom2": 61.8, "formula": "Al32As20Ga36Ni34P20", "electron_barrier_eV": 1.25, "hole_barrier_eV": 0.55, "interface_energy_J_per_m2": 1.08, "k_mesh": [4, 4, 1], "largest_force_eV_per_angstrom": 0.051, "relaxation_settled": true, "thickest_mixed_layer_angstrom": 0.0, "contact_atoms": 66, "contact_atoms_over_3.6_angstrom_from_the_semiconductors": 48, "structure_from_the_learned_potential": {"lattice_angstrom": [[7.861, 0.0, 0.0], [0.0, 7.861, 0.0], [-0.001, -0.005, 39.201]], "species": ["Ni", "Ni", "Ni", "Ni", "Ni", "Ni", "Ni", "Ni", "Al", "Al", "Al", "Al", "Al", "Al", "Al", "Al", "Ni", "Ni", "Ni", "Ni", "Ni", "P", "P", "P", "P", "Ga", "Ga", "Ga", "Ga", "As", "As", "As", "As", "Ga", "Ga", "Ga", "Ga", "P", "P", "P", "P", "Ga", "Ga", "Ga", "Ga", "As", "As", "As", "As", "Ga", "Ga", "Ga", "Ga", "P", "P", "P", "P", "Ga", "Ga", "Ga", "Ga", "As", "As", "As", "As", "Ga", "Ga", "Ga", "Ga", "P", "P", "P", "P", "Ga", "Ga", "Ga", "Ga", "As", "As", "As", "As", "Ga", "Ga", "Ga", "Ga", "P", "P", "P", "P", "Ga", "Ga", "Ga", "Ga", "As", "As", "As", "As", "Ni", "Ni", "Ni", "Ni", "Ni", "Al", "Al", "Al", "Al", "Al", "Al", "Al", "Al", "Ni", "Ni", "Ni", "Ni", "Ni", "Ni", "Ni", "Ni", "Al", "Al", "Al", "Al", "Al", "Al", "Al", "Al", "Ni", "Ni", "Ni", "Ni", "Ni", "Ni", "Ni", "Ni", "Al", "Al", "Al", "Al", "Al", "Al", "Al", "Al"], "cartesian_positions_angstrom": [[3.927, 3.929, -16.588], [-0.003, 7.859, -16.573], [-0.002, 3.929, -16.559], [3.928, 7.859, -16.562], [5.874, 1.95, -16.52], [5.874, 5.907, -16.52], [1.98, 1.949, -16.52], [1.981, 5.907, -16.52], [5.845, 3.929, -15.094], [2.009, 3.928, -15.093], [-0.003, 1.942, -15.069], [-0.003, 5.915, -15.069], [5.887, 7.86, -15.05], [1.967, 7.86, -15.05], [3.928, 5.904, -14.997], [3.928, 1.953, -14.996], [1.935, 5.872, -13.657], [5.923, 1.985, -13.656], [5.923, 5.871, -13.656], [1.933, 1.985, -13.656], [-0.003, 3.929, -13.614], [5.888, 7.859, -12.59], [1.974, 7.86, -12.589], [5.825, 3.929, -12.566], [2.032, 3.929, -12.565], [-0.001, 7.857, -11.259], [3.93, 7.856, -11.246], [-0.004, 3.926, -11.129], [3.928, 3.925, -11.099], [0.001, 5.92, -9.75], [0.001, 1.932, -9.75], [3.931, 5.926, -9.734], [3.931, 1.924, -9.734], [5.903, 5.899, -8.309], [1.96, 5.899, -8.31], [5.903, 1.961, -8.309], [1.96, 1.961, -8.309], [5.897, -0.002, -6.954], [5.896, 3.93, -6.96], [1.963, 7.86, -6.954], [1.964, 3.93, -6.959], [0.0, 0.0, -5.61], [7.861, 3.931, -5.61], [3.93, 7.862, -5.61], [3.93, 3.931, -5.61], [0.0, 1.965, -4.171], [0.0, 5.896, -4.171], [3.93, 1.965, -4.171], [3.93, 5.896, -4.171], [5.896, 1.965, -2.731], [5.896, 5.896, -2.731], [1.965, 1.965, -2.731], [1.965, 5.896, -2.731], [5.896, 0.0, -1.39], [5.896, 3.931, -1.39], [1.965, 7.862, -1.39], [1.965, 3.931, -1.39], [0.0, 0.0, -0.048], [7.861, 3.931, -0.048], [3.93, 7.862, -0.048], [3.93, 3.931, -0.048], [0.0, 1.965, 1.39], [0.0, 5.896, 1.39], [3.93, 1.965, 1.39], [3.93, 5.896, 1.39], [5.896, 1.965, 2.83], [5.896, 5.896, 2.83], [1.965, 1.965, 2.83], [1.965, 5.896, 2.83], [5.896, 0.0, 4.172], [5.896, 3.931, 4.172], [1.965, 7.862, 4.172], [1.965, 3.931, 4.172], [0.0, 0.0, 5.513], [7.861, 3.931, 5.513], [3.93, 7.862, 5.513], [3.93, 3.931, 5.513], [-0.001, 1.961, 6.95], [-0.001, 5.899, 6.95], [3.93, 1.963, 6.954], [3.93, 5.897, 6.955], [1.961, 1.945, 8.392], [5.898, 1.946, 8.392], [1.961, 5.916, 8.393], [5.899, 5.916, 8.393], [1.925, 3.93, 9.709], [5.932, 3.93, 9.71], [5.903, 7.861, 9.76], [1.957, 7.861, 9.761], [3.928, 3.931, 10.951], [3.931, 7.86, 11.096], [-0.002, 3.933, 11.136], [-0.001, 7.864, 11.138], [3.928, 2.054, 12.534], [3.928, 5.803, 12.534], [7.858, 5.891, 12.59], [7.856, 1.973, 12.591], [3.926, 7.858, 13.771], [1.992, 1.922, 13.842], [1.993, 5.929, 13.843], [5.858, 1.92, 13.843], [5.86, 5.928, 13.844], [1.951, 3.924, 15.13], [5.899, 3.924, 15.13], [7.855, 1.963, 15.184], [7.856, 5.881, 15.184], [1.936, 7.855, 15.213], [5.914, 7.854, 15.215], [3.926, 5.851, 15.243], [3.925, 1.996, 15.246], [5.907, 5.87, 16.656], [5.907, 1.978, 16.656], [1.944, 5.871, 16.656], [1.943, 1.978, 16.657], [7.856, 3.924, 16.718], [7.857, 7.855, 16.738], [3.926, 7.855, 16.737], [3.925, 3.924, 16.745], [3.926, 1.955, 18.187], [1.963, 7.855, 18.184], [3.926, 5.892, 18.186], [1.958, 3.924, 18.189], [7.856, 1.96, 18.192], [5.889, 7.855, 18.183], [7.856, 5.887, 18.192], [5.893, 3.924, 18.189], [1.96, 1.958, 19.676], [7.857, 7.855, 19.675], [1.96, 5.89, 19.676], [7.857, 3.924, 19.668], [5.893, 1.958, 19.676], [3.927, 7.854, 19.68], [5.893, 5.89, 19.676], [3.926, 3.924, 19.675], [3.926, 1.957, 21.157], [1.962, 7.855, 21.157], [3.926, 5.89, 21.156], [1.955, 3.924, 21.164], [7.857, 1.963, 21.166], [5.891, 7.855, 21.157], [7.857, 5.885, 21.166], [5.898, 3.924, 21.164]]}, "structure_relaxed_in_r2scan": {"lattice_angstrom": [[7.861, 0.0, 0.0], [0.0, 7.861, 0.0], [-0.002, -0.005, 39.242]], "species": ["Ni", "Ni", "Ni", "Ni", "Ni", "Ni", "Ni", "Ni", "Al", "Al", "Al", "Al", "Al", "Al", "Al", "Al", "Ni", "Ni", "Ni", "Ni", "Ni", "P", "P", "P", "P", "Ga", "Ga", "Ga", "Ga", "As", "As", "As", "As", "Ga", "Ga", "Ga", "Ga", "P", "P", "P", "P", "Ga", "Ga", "Ga", "Ga", "As", "As", "As", "As", "Ga", "Ga", "Ga", "Ga", "P", "P", "P", "P", "Ga", "Ga", "Ga", "Ga", "As", "As", "As", "As", "Ga", "Ga", "Ga", "Ga", "P", "P", "P", "P", "Ga", "Ga", "Ga", "Ga", "As", "As", "As", "As", "Ga", "Ga", "Ga", "Ga", "P", "P", "P", "P", "Ga", "Ga", "Ga", "Ga", "As", "As", "As", "As", "Ni", "Ni", "Ni", "Ni", "Ni", "Al", "Al", "Al", "Al", "Al", "Al", "Al", "Al", "Ni", "Ni", "Ni", "Ni", "Ni", "Ni", "Ni", "Ni", "Al", "Al", "Al", "Al", "Al", "Al", "Al", "Al", "Ni", "Ni", "Ni", "Ni", "Ni", "Ni", "Ni", "Ni", "Al", "Al", "Al", "Al", "Al", "Al", "Al", "Al"], "cartesian_positions_angstrom": [[3.928, 3.929, -16.573], [-0.002, 7.86, -16.554], [-0.002, 3.929, -16.519], [3.928, 7.86, -16.539], [5.869, 1.944, -16.528], [5.869, 5.914, -16.528], [1.988, 1.944, -16.527], [1.988, 5.914, -16.528], [5.842, 3.929, -15.08], [2.015, 3.929, -15.08], [-0.002, 1.935, -15.048], [-0.002, 5.923, -15.047], [5.886, 7.86, -15.038], [1.97, 7.86, -15.038], [3.928, 5.89, -14.952], [3.928, 1.967, -14.952], [1.924, 5.878, -13.624], [5.934, 1.98, -13.624], [5.934, 5.878, -13.624], [1.923, 1.98, -13.624], [-0.002, 3.929, -13.624], [5.898, 7.859, -12.585], [1.962, 7.86, -12.585], [5.796, 3.929, -12.578], [2.061, 3.929, -12.577], [-0.001, 7.859, -11.266], [3.93, 7.859, -11.271], [-0.002, 3.929, -11.169], [3.929, 3.928, -11.095], [-0.0, 5.917, -9.767], [-0.0, 1.94, -9.767], [3.93, 5.937, -9.744], [3.93, 1.92, -9.744], [5.902, 5.898, -8.308], [1.959, 5.898, -8.308], [5.901, 1.961, -8.308], [1.959, 1.961, -8.308], [5.899, -0.001, -6.955], [5.896, 3.93, -6.961], [1.961, 7.861, -6.955], [1.964, 3.93, -6.961], [0.0, 0.0, -5.61], [7.861, 3.931, -5.61], [3.93, 7.862, -5.61], [3.93, 3.931, -5.61], [0.0, 1.965, -4.171], [0.0, 5.896, -4.171], [3.93, 1.965, -4.171], [3.93, 5.896, -4.171], [5.896, 1.965, -2.731], [5.896, 5.896, -2.731], [1.965, 1.965, -2.731], [1.965, 5.896, -2.731], [5.896, 0.0, -1.39], [5.896, 3.931, -1.39], [1.965, 7.862, -1.39], [1.965, 3.931, -1.39], [0.0, 0.0, -0.048], [7.861, 3.931, -0.048], [3.93, 7.862, -0.048], [3.93, 3.931, -0.048], [0.0, 1.965, 1.39], [0.0, 5.896, 1.39], [3.93, 1.965, 1.39], [3.93, 5.896, 1.39], [5.896, 1.965, 2.83], [5.896, 5.896, 2.83], [1.965, 1.965, 2.83], [1.965, 5.896, 2.83], [5.896, 0.0, 4.172], [5.896, 3.931, 4.172], [1.965, 7.862, 4.172], [1.965, 3.931, 4.172], [0.0, 0.0, 5.513], [7.861, 3.931, 5.513], [3.93, 7.862, 5.513], [3.93, 3.931, 5.513], [-0.001, 1.956, 6.956], [-0.001, 5.905, 6.956], [3.93, 1.962, 6.96], [3.929, 5.898, 6.96], [1.962, 1.945, 8.403], [5.897, 1.945, 8.402], [1.962, 5.916, 8.403], [5.897, 5.916, 8.402], [1.916, 3.93, 9.718], [5.943, 3.93, 9.718], [5.89, 7.861, 9.785], [1.968, 7.861, 9.785], [3.93, 3.929, 10.918], [3.929, 7.86, 11.15], [-0.002, 3.93, 11.155], [-0.002, 7.861, 11.136], [3.927, 2.107, 12.553], [3.927, 5.75, 12.553], [7.858, 5.899, 12.576], [7.857, 1.96, 12.575], [3.927, 7.857, 13.757], [1.989, 1.912, 13.81], [1.989, 5.94, 13.81], [5.865, 1.912, 13.81], [5.865, 5.94, 13.81], [1.963, 3.925, 15.081], [5.89, 3.925, 15.081], [7.857, 1.964, 15.151], [7.857, 5.886, 15.152], [1.933, 7.856, 15.191], [5.92, 7.856, 15.191], [3.927, 5.847, 15.214], [3.927, 2.003, 15.215], [5.914, 5.863, 16.646], [5.914, 1.986, 16.647], [1.939, 5.863, 16.647], [1.939, 1.986, 16.647], [7.857, 3.924, 16.664], [7.857, 7.856, 16.695], [3.927, 7.856, 16.67], [3.926, 3.925, 16.698], [3.927, 1.954, 18.165], [1.966, 7.855, 18.16], [3.927, 5.895, 18.165], [1.96, 3.925, 18.167], [7.857, 1.958, 18.175], [5.888, 7.855, 18.16], [7.857, 5.892, 18.175], [5.893, 3.925, 18.167], [1.961, 1.962, 19.686], [7.857, 7.855, 19.693], [1.961, 5.887, 19.686], [7.857, 3.924, 19.682], [5.892, 1.962, 19.686], [3.927, 7.855, 19.704], [5.892, 5.888, 19.686], [3.926, 3.924, 19.694], [3.926, 1.957, 21.202], [1.957, 7.855, 21.196], [3.927, 5.892, 21.202], [1.954, 3.924, 21.21], [7.857, 1.964, 21.215], [5.896, 7.855, 21.196], [7.857, 5.885, 21.215], [5.9, 3.924, 21.211]]}}, {"contact_face": "(110)", "contact_strains_percent": [2.9, -2.9], "area_angstrom2": 92.7, "formula": "Al56As31Ga54Ni56P25", "electron_barrier_eV": 0.99, "hole_barrier_eV": 0.82, "interface_energy_J_per_m2": 1.21, "rough_electron_barriers_at_the_semiconductors_upper_and_lower_faces_from_the_field_in_its_middle_eV": [0.71, 1.27], "k_mesh": [4, 2, 1], "largest_force_eV_per_angstrom": 0.045, "relaxation_settled": true, "thickest_mixed_layer_angstrom": 0.0, "contact_atoms": 112, "contact_atoms_over_3.6_angstrom_from_the_semiconductors": 81, "structure_from_the_learned_potential": {"lattice_angstrom": [[0.0, 7.861, 0.0], [-11.791, 0.0, 0.0], [2.939, -1.965, 39.834]], "species": ["Al", "Al", "Al", "Al", "Al", "Al", "Al", "Al", "Ni", "Ni", "Ni", "Ni", "Ni", "Ni", "Ni", "Ni", "Ni", "Ni", "Ni", "Ni", "Al", "Al", "Al", "Al", "Al", "Al", "Al", "Al", "Ni", "Ni", "Ni", "Ni", "P", "As", "Ga", "Ga", "Ga", "Ga", "Ga", "Ga", "As", "As", "As", "As", "As", "As", "Ga", "Ga", "Ga", "Ga", "Ga", "Ga", "P", "P", "P", "P", "P", "P", "Ga", "Ga", "Ga", "Ga", "Ga", "Ga", "As", "As", "As", "As", "As", "As", "Ga", "Ga", "Ga", "Ga", "Ga", "Ga", "P", "P", "P", "P", "P", "P", "Ga", "Ga", "Ga", "Ga", "Ga", "Ga", "As", "As", "As", "As", "As", "As", "Ga", "Ga", "Ga", "Ga", "Ga", "Ga", "P", "P", "P", "P", "P", "P", "Ga", "Ga", "Ga", "Ga", "Ga", "Ga", "As", "As", "As", "As", "As", "As", "Ga", "Ga", "Ga", "Ga", "Ga", "Ga", "P", "P", "P", "P", "P", "P", "Ga", "Ga", "Ga", "Ga", "Ga", "Ga", "As", "As", "As", "As", "As", "As", "Ni", "Ni", "Ni", "Ni", "Al", "Al", "Al", "Al", "Al", "Al", "Al", "Al", "Ni", "Ni", "Ni", "Ni", "Ni", "Ni", "Ni", "Ni", "Al", "Al", "Ni", "Ni", "Ni", "Ni", "Al", "Al", "Al", "Al", "Al", "Al", "Ni", "Al", "Ni", "Al", "Ni", "Al", "Ni", "Al", "Ni", "Al", "Ni", "Al", "Ni", "Al", "Ni", "Al", "Ni", "Al", "Ni", "Al", "Ni", "Al", "Ni", "Al", "Ni", "Al", "Ni", "Al", "Ni", "Al", "Ni", "Al", "Ni", "Al", "Ni", "Al", "Ni", "Al", "Ni", "Al", "Ni", "Al", "Ni", "Al", "Ni", "Al", "Ni", "Al"], "cartesian_positions_angstrom": [[-8.904, 7.865, -15.346], [-2.884, 7.864, -15.335], [-8.901, 3.934, -15.341], [-2.887, 3.934, -15.329], [-5.892, 7.865, -15.318], [-5.892, 3.934, -15.31], [-11.791, 3.934, -15.26], [-11.791, 7.865, -15.26], [-4.419, 1.969, -15.286], [-7.366, 1.969, -15.295], [-7.366, 5.899, -15.295], [-4.419, 5.898, -15.287], [-1.418, 5.898, -15.297], [-1.418, 1.969, -15.297], [-10.371, 1.97, -15.306], [-10.371, 5.899, -15.306], [-4.281, 7.862, -13.414], [-7.51, 7.863, -13.422], [-7.505, 3.932, -13.41], [-4.286, 3.932, -13.403], [-8.886, 5.897, -13.339], [-8.886, 1.969, -13.339], [-2.901, 5.896, -13.329], [-2.901, 1.969, -13.329], [-11.787, 5.905, -13.263], [-11.787, 1.962, -13.262], [-5.896, 1.968, -13.243], [-5.896, 5.909, -13.243], [-10.282, 7.864, -13.148], [-1.504, 0.002, -13.146], [-10.301, 3.933, -13.142], [-1.485, 3.933, -13.14], [-5.897, 0.017, -11.795], [-5.897, 3.949, -11.636], [-8.63, 3.926, -11.234], [-3.157, 3.925, -11.231], [-3.276, 7.856, -11.222], [-8.512, 7.856, -11.225], [-11.793, 7.861, -11.196], [-11.792, 3.93, -11.181], [-8.04, 1.968, -9.792], [-8.04, 5.885, -9.791], [-3.748, 1.966, -9.791], [-3.748, 5.882, -9.791], [-11.789, 1.96, -9.696], [-11.789, 5.902, -9.696], [-5.895, 1.964, -8.473], [-5.895, 5.888, -8.472], [-9.852, 1.961, -8.226], [-1.936, 1.96, -8.226], [-9.852, 5.9, -8.226], [-1.936, 5.9, -8.227], [-9.839, 7.861, -6.911], [-9.838, 3.93, -6.918], [-5.897, 7.858, -7.056], [-5.896, 3.927, -7.053], [-1.952, 7.86, -6.911], [-1.953, 3.929, -6.917], [-7.861, 7.862, -5.61], [-7.861, 3.931, -5.61], [-3.93, 7.862, -5.61], [-3.93, 3.931, -5.61], [0.0, 0.0, -5.61], [0.0, 3.931, -5.61], [-7.861, 1.965, -4.171], [-7.861, 5.896, -4.171], [-3.93, 1.965, -4.171], [-3.93, 5.896, -4.171], [-11.791, 1.965, -4.171], [-11.791, 5.896, -4.171], [-9.826, 1.965, -2.731], [-9.826, 5.896, -2.731], [-5.896, 1.965, -2.731], [-5.896, 5.896, -2.731], [-1.965, 1.965, -2.731], [-1.965, 5.896, -2.731], [-9.826, 7.862, -1.39], [-9.826, 3.931, -1.39], [-5.896, 7.862, -1.39], [-5.896, 3.931, -1.39], [-1.965, 7.862, -1.39], [-1.965, 3.931, -1.39], [-7.861, 7.862, -0.048], [-7.861, 3.931, -0.048], [-3.93, 7.862, -0.048], [-3.93, 3.931, -0.048], [0.0, 0.0, -0.048], [0.0, 3.931, -0.048], [-7.861, 1.965, 1.39], [-7.861, 5.896, 1.39], [-3.93, 1.965, 1.39], [-3.93, 5.896, 1.39], [-11.791, 1.965, 1.39], [-11.791, 5.896, 1.39], [-9.826, 1.965, 2.83], [-9.826, 5.896, 2.83], [-5.896, 1.965, 2.83], [-5.896, 5.896, 2.83], [-1.965, 1.965, 2.83], [-1.965, 5.896, 2.83], [-9.826, 7.862, 4.172], [-9.826, 3.931, 4.172], [-5.896, 7.862, 4.172], [-5.896, 3.931, 4.172], [-1.965, 7.862, 4.172], [-1.965, 3.931, 4.172], [-7.861, 7.862, 5.513], [-7.861, 3.931, 5.513], [-3.93, 7.862, 5.513], [-3.93, 3.931, 5.513], [0.0, 0.0, 5.513], [0.0, 3.931, 5.513], [-7.837, 1.964, 6.975], [-7.837, 5.895, 6.975], [-3.957, 1.964, 6.975], [-3.957, 5.895, 6.975], [-11.792, 1.965, 6.927], [-11.792, 5.895, 6.927], [-1.961, 5.897, 8.342], [-9.832, 5.898, 8.342], [-9.832, 1.968, 8.342], [-1.961, 1.966, 8.342], [-5.897, 5.895, 8.466], [-5.897, 1.964, 8.466], [-9.848, 7.863, 9.688], [-1.945, 3.931, 9.688], [-9.848, 3.932, 9.688], [-1.945, 7.862, 9.688], [-5.896, 3.928, 9.87], [-5.896, 7.859, 9.87], [-11.792, 7.863, 11.026], [-11.792, 3.932, 11.026], [-7.958, 3.929, 11.103], [-7.958, 7.86, 11.103], [-3.833, 7.858, 11.103], [-3.833, 3.927, 11.103], [-8.238, 1.964, 12.569], [-8.238, 5.894, 12.569], [-3.557, 1.962, 12.569], [-3.557, 5.893, 12.569], [-0.003, 5.898, 12.61], [-0.003, 1.967, 12.61], [-1.742, 1.972, 14.228], [-10.057, 1.972, 14.228], [-1.742, 5.903, 14.228], [-10.057, 5.902, 14.228], [-0.006, 3.937, 14.39], [-0.006, 0.007, 14.39], [-3.072, 3.938, 14.54], [-3.072, 0.008, 14.54], [-8.732, 0.007, 14.542], [-8.732, 3.938, 14.542], [-5.902, 0.009, 14.588], [-5.902, 3.94, 14.588], [-4.505, 5.906, 14.65], [-4.505, 1.975, 14.65], [-7.298, 1.974, 14.652], [-7.298, 5.905, 14.652], [-1.428, 3.935, 16.351], [-1.428, 0.004, 16.351], [-10.378, 3.935, 16.352], [-10.378, 0.004, 16.352], [-0.009, 5.9, 16.389], [-0.009, 1.969, 16.389], [-4.413, 0.005, 16.582], [-4.413, 3.935, 16.582], [-7.388, 3.936, 16.581], [-7.388, 0.005, 16.581], [-2.92, 1.97, 16.517], [-2.92, 5.9, 16.517], [-8.886, 1.97, 16.516], [-8.886, 5.901, 16.515], [-5.9, 1.97, 16.622], [-5.9, 5.901, 16.622], [-7.42, 5.901, 18.538], [-5.9, 0.005, 18.561], [-7.42, 1.97, 18.539], [-5.9, 3.935, 18.561], [-10.362, 5.901, 18.482], [-8.905, 0.005, 18.499], [-10.362, 1.97, 18.482], [-8.905, 3.935, 18.499], [-1.446, 5.901, 18.488], [-0.009, 0.005, 18.45], [-1.446, 1.97, 18.489], [-0.009, 3.935, 18.45], [-4.381, 5.9, 18.544], [-2.901, 0.004, 18.506], [-4.381, 1.969, 18.545], [-2.901, 3.935, 18.506], [-7.397, 3.935, 20.516], [-5.904, 5.9, 20.522], [-7.397, 0.005, 20.516], [-5.904, 1.97, 20.524], [-10.347, 3.935, 20.505], [-8.88, 5.901, 20.506], [-10.347, 0.005, 20.505], [-8.88, 1.97, 20.507], [-1.458, 3.935, 20.513], [-0.006, 5.901, 20.506], [-1.458, 0.005, 20.513], [-0.006, 1.97, 20.507], [-4.408, 3.935, 20.524], [-2.926, 5.901, 20.523], [-4.408, 0.004, 20.524], [-2.926, 1.97, 20.523], [-7.4, 1.97, 22.506], [-5.913, 3.935, 22.522], [-7.4, 5.901, 22.504], [-5.913, 0.005, 22.522], [-10.317, 1.97, 22.514], [-8.861, 3.935, 22.512], [-10.317, 5.901, 22.511], [-8.861, 0.005, 22.512], [-1.463, 1.97, 22.526], [0.003, 3.935, 22.531], [-1.462, 5.901, 22.523], [0.003, 0.005, 22.531], [-4.429, 1.97, 22.519], [-2.943, 3.934, 22.524], [-4.43, 5.901, 22.516], [-2.943, 0.005, 22.524]]}, "structure_relaxed_in_r2scan": {"lattice_angstrom": [[0.0, 7.861, 0.0], [-11.791, 0.0, 0.0], [2.941, -1.965, 39.854]], "species": ["Al", "Al", "Al", "Al", "Al", "Al", "Al", "Al", "Ni", "Ni", "Ni", "Ni", "Ni", "Ni", "Ni", "Ni", "Ni", "Ni", "Ni", "Ni", "Al", "Al", "Al", "Al", "Al", "Al", "Al", "Al", "Ni", "Ni", "Ni", "Ni", "P", "As", "Ga", "Ga", "Ga", "Ga", "Ga", "Ga", "As", "As", "As", "As", "As", "As", "Ga", "Ga", "Ga", "Ga", "Ga", "Ga", "P", "P", "P", "P", "P", "P", "Ga", "Ga", "Ga", "Ga", "Ga", "Ga", "As", "As", "As", "As", "As", "As", "Ga", "Ga", "Ga", "Ga", "Ga", "Ga", "P", "P", "P", "P", "P", "P", "Ga", "Ga", "Ga", "Ga", "Ga", "Ga", "As", "As", "As", "As", "As", "As", "Ga", "Ga", "Ga", "Ga", "Ga", "Ga", "P", "P", "P", "P", "P", "P", "Ga", "Ga", "Ga", "Ga", "Ga", "Ga", "As", "As", "As", "As", "As", "As", "Ga", "Ga", "Ga", "Ga", "Ga", "Ga", "P", "P", "P", "P", "P", "P", "Ga", "Ga", "Ga", "Ga", "Ga", "Ga", "As", "As", "As", "As", "As", "As", "Ni", "Ni", "Ni", "Ni", "Al", "Al", "Al", "Al", "Al", "Al", "Al", "Al", "Ni", "Ni", "Ni", "Ni", "Ni", "Ni", "Ni", "Ni", "Al", "Al", "Ni", "Ni", "Ni", "Ni", "Al", "Al", "Al", "Al", "Al", "Al", "Ni", "Al", "Ni", "Al", "Ni", "Al", "Ni", "Al", "Ni", "Al", "Ni", "Al", "Ni", "Al", "Ni", "Al", "Ni", "Al", "Ni", "Al", "Ni", "Al", "Ni", "Al", "Ni", "Al", "Ni", "Al", "Ni", "Al", "Ni", "Al", "Ni", "Al", "Ni", "Al", "Ni", "Al", "Ni", "Al", "Ni", "Al", "Ni", "Al", "Ni", "Al", "Ni", "Al"], "cartesian_positions_angstrom": [[-8.91, 7.865, -15.353], [-2.884, 7.865, -15.343], [-8.91, 3.934, -15.351], [-2.882, 3.934, -15.342], [-5.884, 7.865, -15.324], [-5.883, 3.934, -15.317], [-11.798, 3.935, -15.267], [-11.798, 7.865, -15.268], [-4.408, 1.969, -15.291], [-7.375, 1.97, -15.315], [-7.375, 5.899, -15.315], [-4.408, 5.899, -15.291], [-1.423, 5.901, -15.282], [-1.423, 1.969, -15.282], [-10.374, 1.969, -15.313], [-10.374, 5.9, -15.313], [-4.282, 7.867, -13.391], [-7.508, 7.867, -13.407], [-7.513, 3.936, -13.411], [-4.274, 3.936, -13.397], [-8.901, 5.899, -13.362], [-8.901, 1.971, -13.362], [-2.892, 5.899, -13.343], [-2.892, 1.971, -13.343], [-11.787, 5.905, -13.28], [-11.787, 1.964, -13.28], [-5.894, 1.961, -13.272], [-5.894, 5.899, -13.272], [-10.296, 7.865, -13.138], [-1.493, 0.004, -13.135], [-10.315, 3.934, -13.134], [-1.473, 3.934, -13.133], [-5.899, -0.01, -11.801], [-5.896, 3.92, -11.649], [-8.658, 3.935, -11.233], [-3.122, 3.935, -11.223], [-3.201, 7.865, -11.218], [-8.567, 7.865, -11.226], [-11.801, 7.864, -11.185], [-11.8, 3.933, -11.17], [-8.032, 1.973, -9.799], [-8.033, 5.895, -9.799], [-3.76, 1.972, -9.795], [-3.76, 5.896, -9.795], [-11.79, 1.963, -9.677], [-11.79, 5.903, -9.677], [-5.896, 1.969, -8.46], [-5.896, 5.895, -8.461], [-9.844, 1.962, -8.225], [-1.945, 1.962, -8.224], [-9.845, 5.901, -8.224], [-1.945, 5.901, -8.223], [-9.837, 7.863, -6.906], [-9.837, 3.932, -6.911], [-5.896, 7.863, -7.044], [-5.896, 3.932, -7.04], [-1.954, 7.862, -6.905], [-1.954, 3.931, -6.91], [-7.861, 7.862, -5.61], [-7.861, 3.931, -5.61], [-3.93, 7.862, -5.61], [-3.93, 3.931, -5.61], [0.0, 0.0, -5.61], [0.0, 3.931, -5.61], [-7.861, 1.965, -4.171], [-7.861, 5.896, -4.171], [-3.93, 1.965, -4.171], [-3.93, 5.896, -4.171], [-11.791, 1.965, -4.171], [-11.791, 5.896, -4.171], [-9.826, 1.965, -2.731], [-9.826, 5.896, -2.731], [-5.896, 1.965, -2.731], [-5.896, 5.896, -2.731], [-1.965, 1.965, -2.731], [-1.965, 5.896, -2.731], [-9.826, 7.862, -1.39], [-9.826, 3.931, -1.39], [-5.896, 7.862, -1.39], [-5.896, 3.931, -1.39], [-1.965, 7.862, -1.39], [-1.965, 3.931, -1.39], [-7.861, 7.862, -0.048], [-7.861, 3.931, -0.048], [-3.93, 7.862, -0.048], [-3.93, 3.931, -0.048], [0.0, 0.0, -0.048], [0.0, 3.931, -0.048], [-7.861, 1.965, 1.39], [-7.861, 5.896, 1.39], [-3.93, 1.965, 1.39], [-3.93, 5.896, 1.39], [-11.791, 1.965, 1.39], [-11.791, 5.896, 1.39], [-9.826, 1.965, 2.83], [-9.826, 5.896, 2.83], [-5.896, 1.965, 2.83], [-5.896, 5.896, 2.83], [-1.965, 1.965, 2.83], [-1.965, 5.896, 2.83], [-9.826, 7.862, 4.172], [-9.826, 3.931, 4.172], [-5.896, 7.862, 4.172], [-5.896, 3.931, 4.172], [-1.965, 7.862, 4.172], [-1.965, 3.931, 4.172], [-7.861, 7.862, 5.513], [-7.861, 3.931, 5.513], [-3.93, 7.862, 5.513], [-3.93, 3.931, 5.513], [0.0, 0.0, 5.513], [0.0, 3.931, 5.513], [-7.834, 1.966, 6.969], [-7.834, 5.896, 6.969], [-3.96, 1.966, 6.969], [-3.96, 5.896, 6.969], [-11.794, 1.966, 6.925], [-11.794, 5.896, 6.925], [-1.963, 5.897, 8.348], [-9.833, 5.898, 8.346], [-9.834, 1.967, 8.346], [-1.963, 1.967, 8.348], [-5.897, 5.897, 8.476], [-5.897, 1.967, 8.476], [-9.844, 7.863, 9.677], [-1.955, 3.932, 9.681], [-9.844, 3.933, 9.677], [-1.955, 7.863, 9.681], [-5.898, 3.932, 9.865], [-5.898, 7.863, 9.865], [-11.794, 7.864, 11.021], [-11.794, 3.933, 11.021], [-7.962, 3.934, 11.112], [-7.962, 7.865, 11.112], [-3.84, 7.865, 11.116], [-3.84, 3.934, 11.116], [-8.256, 1.969, 12.58], [-8.255, 5.9, 12.579], [-3.542, 1.97, 12.587], [-3.542, 5.9, 12.587], [-0.002, 5.899, 12.59], [-0.002, 1.968, 12.59], [-1.718, 1.967, 14.218], [-10.076, 1.967, 14.212], [-1.719, 5.898, 14.218], [-10.075, 5.898, 14.211], [-0.001, 3.933, 14.422], [-0.001, 0.002, 14.422], [-3.056, 3.933, 14.542], [-3.056, 0.002, 14.542], [-8.744, 0.002, 14.544], [-8.744, 3.933, 14.544], [-5.902, 0.002, 14.574], [-5.902, 3.933, 14.574], [-4.49, 5.898, 14.668], [-4.49, 1.968, 14.668], [-7.31, 1.968, 14.66], [-7.309, 5.898, 14.66], [-1.434, 3.934, 16.367], [-1.434, 0.003, 16.367], [-10.37, 3.934, 16.36], [-10.37, 0.003, 16.36], [-0.0, 5.899, 16.406], [-0.0, 1.968, 16.405], [-4.389, 0.003, 16.557], [-4.389, 3.933, 16.557], [-7.408, 3.933, 16.556], [-7.408, 0.003, 16.556], [-2.909, 1.968, 16.527], [-2.909, 5.899, 16.527], [-8.892, 1.968, 16.525], [-8.892, 5.899, 16.525], [-5.907, 1.968, 16.613], [-5.907, 5.899, 16.613], [-7.406, 5.899, 18.545], [-5.899, 0.003, 18.552], [-7.406, 1.968, 18.545], [-5.899, 3.934, 18.552], [-10.351, 5.899, 18.513], [-8.897, 0.003, 18.5], [-10.351, 1.969, 18.514], [-8.897, 3.934, 18.5], [-1.446, 5.9, 18.503], [-0.004, 0.003, 18.443], [-1.446, 1.969, 18.502], [-0.004, 3.934, 18.443], [-4.4, 5.899, 18.538], [-2.908, 0.003, 18.513], [-4.4, 1.968, 18.537], [-2.908, 3.934, 18.513], [-7.39, 3.934, 20.532], [-5.902, 5.9, 20.532], [-7.39, 0.004, 20.532], [-5.902, 1.969, 20.533], [-10.351, 3.934, 20.506], [-8.873, 5.9, 20.508], [-10.351, 0.004, 20.506], [-8.873, 1.969, 20.509], [-1.458, 3.934, 20.519], [-0.006, 5.9, 20.512], [-1.458, 0.004, 20.519], [-0.007, 1.969, 20.513], [-4.412, 3.934, 20.549], [-2.932, 5.9, 20.522], [-4.412, 0.004, 20.549], [-2.932, 1.969, 20.521], [-7.409, 1.969, 22.508], [-5.918, 3.934, 22.538], [-7.408, 5.9, 22.505], [-5.918, 0.004, 22.538], [-10.315, 1.969, 22.502], [-8.871, 3.935, 22.529], [-10.316, 5.9, 22.499], [-8.871, 0.003, 22.529], [-1.462, 1.969, 22.524], [0.009, 3.934, 22.548], [-1.46, 5.9, 22.524], [0.009, 0.004, 22.548], [-4.424, 1.969, 22.532], [-2.934, 3.934, 22.536], [-4.426, 5.9, 22.532], [-2.934, 0.004, 22.536]]}}, {"contact_face": "(110)", "contact_strains_percent": [3.0, -2.9], "area_angstrom2": 46.3, "formula": "Al28As15Ga30Ni28P14", "electron_barrier_eV": 1.2, "hole_barrier_eV": 0.61, "interface_energy_J_per_m2": 1.39, "k_mesh": [6, 4, 1], "largest_force_eV_per_angstrom": 0.031, "relaxation_settled": true, "thickest_mixed_layer_angstrom": 0.0, "contact_atoms": 56, "contact_atoms_over_3.6_angstrom_from_the_semiconductors": 40, "structure_from_the_learned_potential": {"lattice_angstrom": [[3.93, 3.931, 0.0], [-7.861, 3.931, 0.0], [3.404, -1.464, 42.257]], "species": ["Al", "Al", "Al", "Al", "Ni", "Ni", "Ni", "Ni", "Ni", "Ni", "Al", "Al", "Al", "Ni", "Ni", "Al", "P", "P", "Ga", "Ga", "Ga", "As", "As", "As", "Ga", "Ga", "Ga", "P", "P", "P", "Ga", "Ga", "Ga", "As", "As", "As", "Ga", "Ga", "Ga", "P", "P", "P", "Ga", "Ga", "Ga", "As", "As", "As", "Ga", "Ga", "Ga", "P", "P", "P", "Ga", "Ga", "Ga", "As", "As", "As", "Ga", "Ga", "Ga", "P", "P", "P", "Ga", "Ga", "Ga", "As", "As", "As", "Ga", "Ga", "Ga", "Ni", "Ni", "Al", "Al", "Al", "Al", "Ni", "Ni", "Ni", "Ni", "Ni", "Ni", "Al", "Al", "Al", "Al", "Ni", "Al", "Ni", "Al", "Ni", "Al", "Ni", "Al", "Ni", "Al", "Ni", "Al", "Ni", "Al", "Ni", "Al", "Ni", "Al", "Ni", "Al", "Ni", "Al", "Ni", "Al"], "cartesian_positions_angstrom": [[-5.389, 3.445, -15.944], [1.483, 4.407, -15.972], [-3.433, 5.372, -15.928], [-0.471, 2.479, -15.959], [-7.848, 3.927, -15.952], [-5.882, 5.892, -15.956], [-2.909, 2.951, -15.874], [-0.995, 4.9, -15.87], [-2.396, 6.316, -14.0], [-1.508, 1.533, -14.023], [-4.836, 6.793, -13.944], [0.928, 1.068, -13.945], [-3.915, 1.962, -13.92], [-4.373, 4.364, -13.778], [0.463, 3.489, -13.802], [-1.952, 3.925, -13.598], [-5.985, 3.641, -12.258], [2.055, 4.227, -12.269], [-3.756, 3.972, -11.35], [-0.168, 3.873, -11.354], [-7.866, 3.929, -10.861], [-3.931, 1.959, -9.878], [-3.927, 5.786, -9.682], [-0.002, 2.069, -9.68], [-1.914, 5.895, -8.334], [-2.018, 1.964, -8.334], [-5.895, 5.894, -8.246], [-5.9, 3.909, -6.952], [1.97, 3.948, -6.953], [-1.966, 3.929, -6.971], [-3.93, 3.931, -5.61], [0.0, 0.0, -5.61], [0.0, 3.931, -5.61], [-3.93, 5.896, -4.171], [0.0, 1.965, -4.171], [0.0, 5.896, -4.171], [-5.896, 5.896, -2.731], [-1.965, 1.965, -2.731], [-1.965, 5.896, -2.731], [-5.896, 3.931, -1.39], [1.965, 3.931, -1.39], [-1.965, 3.931, -1.39], [-3.93, 3.931, -0.048], [0.0, 0.0, -0.048], [0.0, 3.931, -0.048], [-3.93, 5.896, 1.39], [0.0, 1.965, 1.39], [0.0, 5.896, 1.39], [-5.896, 5.896, 2.83], [-1.965, 1.965, 2.83], [-1.965, 5.896, 2.83], [-5.896, 3.931, 4.172], [1.965, 3.931, 4.172], [-1.965, 3.931, 4.172], [-3.93, 3.931, 5.513], [0.0, 0.0, 5.513], [0.0, 3.931, 5.513], [-3.931, 5.895, 6.96], [0.004, 1.958, 6.948], [-0.005, 5.902, 6.948], [-1.966, 1.967, 8.37], [-5.899, 5.889, 8.396], [-1.963, 5.905, 8.396], [1.915, 3.942, 9.724], [-1.917, 3.921, 9.725], [-5.896, 3.93, 9.76], [-0.068, 0.052, 11.041], [-3.864, 3.882, 11.042], [0.001, 3.932, 11.161], [-3.933, 5.898, 12.415], [0.011, 1.93, 12.608], [-3.941, 2.001, 12.609], [-2.099, 6.514, 13.869], [-5.766, 5.295, 13.875], [-1.967, 1.972, 14.11], [-5.905, 3.932, 15.862], [-3.946, 5.901, 15.972], [-3.447, 3.458, 16.091], [-0.508, 0.48, 16.103], [1.425, 2.533, 16.133], [-1.452, 5.334, 16.124], [-1.037, 2.921, 16.177], [1.011, 4.946, 16.179], [-4.442, 2.47, 18.123], [0.481, 1.47, 18.144], [2.446, 3.444, 18.182], [-2.476, 4.424, 18.165], [-4.933, 4.925, 18.04], [-2.96, 6.875, 18.041], [-0.015, 3.934, 18.167], [-1.98, 1.968, 18.201], [-3.947, 5.9, 20.12], [-3.462, 3.443, 20.179], [0.97, 4.908, 20.224], [1.458, 2.454, 20.2], [-5.912, 3.934, 20.113], [-1.49, 5.414, 20.175], [-1.0, 2.958, 20.223], [-0.501, 0.494, 20.202], [2.442, 3.442, 22.257], [-4.932, 4.919, 22.19], [-4.44, 2.461, 22.214], [-0.017, 3.932, 22.252], [0.472, 1.476, 22.256], [-2.966, 6.884, 22.191], [-2.477, 4.428, 22.214], [-1.982, 1.969, 22.25], [0.957, 4.922, 24.277], [1.456, 2.46, 24.3], [-5.91, 3.93, 24.23], [-1.494, 5.408, 24.258], [-0.995, 2.945, 24.294], [-0.51, 0.494, 24.319], [-3.955, 5.906, 24.244], [-3.461, 3.447, 24.258]]}, "structure_relaxed_in_r2scan": {"lattice_angstrom": [[3.93, 3.931, 0.0], [-7.861, 3.931, 0.0], [3.418, -1.466, 42.241]], "species": ["Al", "Al", "Al", "Al", "Ni", "Ni", "Ni", "Ni", "Ni", "Ni", "Al", "Al", "Al", "Ni", "Ni", "Al", "P", "P", "Ga", "Ga", "Ga", "As", "As", "As", "Ga", "Ga", "Ga", "P", "P", "P", "Ga", "Ga", "Ga", "As", "As", "As", "Ga", "Ga", "Ga", "P", "P", "P", "Ga", "Ga", "Ga", "As", "As", "As", "Ga", "Ga", "Ga", "P", "P", "P", "Ga", "Ga", "Ga", "As", "As", "As", "Ga", "Ga", "Ga", "P", "P", "P", "Ga", "Ga", "Ga", "As", "As", "As", "Ga", "Ga", "Ga", "Ni", "Ni", "Al", "Al", "Al", "Al", "Ni", "Ni", "Ni", "Ni", "Ni", "Ni", "Al", "Al", "Al", "Al", "Ni", "Al", "Ni", "Al", "Ni", "Al", "Ni", "Al", "Ni", "Al", "Ni", "Al", "Ni", "Al", "Ni", "Al", "Ni", "Al", "Ni", "Al", "Ni", "Al", "Ni", "Al"], "cartesian_positions_angstrom": [[-5.392, 3.443, -15.928], [1.474, 4.407, -15.958], [-3.439, 5.368, -15.907], [-0.473, 2.477, -15.94], [-7.855, 3.922, -15.952], [-5.884, 5.887, -15.98], [-2.912, 2.948, -15.833], [-1.006, 4.903, -15.833], [-2.386, 6.32, -13.983], [-1.527, 1.529, -14.009], [-4.841, 6.783, -13.957], [0.917, 1.067, -13.96], [-3.92, 1.954, -13.885], [-4.374, 4.362, -13.758], [0.454, 3.48, -13.78], [-1.958, 3.923, -13.578], [-5.979, 3.677, -12.252], [2.049, 4.188, -12.267], [-3.755, 3.986, -11.344], [-0.171, 3.876, -11.353], [-7.866, 3.933, -10.869], [-3.93, 1.964, -9.876], [-3.921, 5.796, -9.676], [-0.01, 2.07, -9.678], [-1.915, 5.902, -8.324], [-2.016, 1.961, -8.323], [-5.897, 5.897, -8.252], [-5.899, 3.916, -6.949], [1.97, 3.947, -6.948], [-1.965, 3.931, -6.964], [-3.93, 3.931, -5.61], [0.0, 0.0, -5.61], [0.0, 3.931, -5.61], [-3.93, 5.896, -4.171], [0.0, 1.965, -4.171], [0.0, 5.896, -4.171], [-5.896, 5.896, -2.731], [-1.965, 1.965, -2.731], [-1.965, 5.896, -2.731], [-5.896, 3.931, -1.39], [1.965, 3.931, -1.39], [-1.965, 3.931, -1.39], [-3.93, 3.931, -0.048], [0.0, 0.0, -0.048], [0.0, 3.931, -0.048], [-3.93, 5.896, 1.39], [0.0, 1.965, 1.39], [0.0, 5.896, 1.39], [-5.896, 5.896, 2.83], [-1.965, 1.965, 2.83], [-1.965, 5.896, 2.83], [-5.896, 3.931, 4.172], [1.965, 3.931, 4.172], [-1.965, 3.931, 4.172], [-3.93, 3.931, 5.513], [0.0, 0.0, 5.513], [0.0, 3.931, 5.513], [-3.932, 5.896, 6.96], [0.006, 1.959, 6.948], [-0.007, 5.903, 6.948], [-1.966, 1.967, 8.374], [-5.898, 5.888, 8.404], [-1.965, 5.907, 8.403], [1.918, 3.944, 9.724], [-1.92, 3.921, 9.723], [-5.897, 3.932, 9.762], [-0.066, 0.052, 11.045], [-3.867, 3.884, 11.044], [-0.002, 3.934, 11.15], [-3.934, 5.898, 12.409], [0.009, 1.945, 12.607], [-3.944, 1.994, 12.608], [-2.112, 6.497, 13.882], [-5.757, 5.318, 13.893], [-1.966, 1.973, 14.11], [-5.908, 3.934, 15.867], [-3.946, 5.9, 15.968], [-3.456, 3.471, 16.077], [-0.501, 0.468, 16.093], [1.418, 2.544, 16.125], [-1.445, 5.324, 16.111], [-1.051, 2.909, 16.194], [1.023, 4.96, 16.19], [-4.436, 2.468, 18.097], [0.477, 1.474, 18.126], [2.445, 3.446, 18.178], [-2.472, 4.42, 18.154], [-4.939, 4.925, 18.018], [-2.952, 6.875, 18.018], [-0.012, 3.935, 18.162], [-1.978, 1.966, 18.211], [-3.941, 5.896, 20.094], [-3.461, 3.44, 20.158], [0.972, 4.899, 20.243], [1.458, 2.451, 20.196], [-5.908, 3.932, 20.103], [-1.487, 5.417, 20.155], [-1.005, 2.972, 20.231], [-0.499, 0.499, 20.197], [2.444, 3.442, 22.262], [-4.932, 4.921, 22.176], [-4.432, 2.455, 22.189], [-0.015, 3.93, 22.254], [0.462, 1.488, 22.261], [-2.968, 6.887, 22.183], [-2.475, 4.43, 22.187], [-1.976, 1.968, 22.255], [0.951, 4.925, 24.281], [1.463, 2.454, 24.309], [-5.889, 3.918, 24.225], [-1.492, 5.405, 24.241], [-0.975, 2.935, 24.292], [-0.501, 0.49, 24.325], [-3.959, 5.907, 24.235], [-3.453, 3.445, 24.242]]}}, {"contact_face": "(100)", "contact_strains_percent": [2.3, 2.3], "area_angstrom2": 77.2, "formula": "Al44As26Ga45Ni43P25", "electron_barrier_eV": 1.1, "hole_barrier_eV": 0.71, "interface_energy_J_per_m2": 1.46, "rough_electron_barriers_at_the_semiconductors_upper_and_lower_faces_from_the_field_in_its_middle_eV": [1.02, 1.17], "k_mesh": [4, 4, 1], "largest_force_eV_per_angstrom": 0.062, "relaxation_settled": true, "thickest_mixed_layer_angstrom": 0.2, "contact_atoms": 87, "contact_atoms_over_3.6_angstrom_from_the_semiconductors": 57, "structure_from_the_learned_potential": {"lattice_angstrom": [[-7.861, 3.931, 0.0], [-3.93, -7.861, 0.0], [1.807, -5.788, 40.844]], "species": ["Ni", "Ni", "Ni", "Ni", "Ni", "Ni", "Ni", "Ni", "Ni", "Al", "Al", "Al", "Al", "Al", "Al", "Al", "Al", "Al", "Ni", "Ni", "Ni", "Ni", "Ni", "Ni", "Ni", "P", "P", "P", "P", "P", "Ga", "Ga", "Ga", "Ga", "Ga", "As", "As", "As", "As", "As", "Ga", "Ga", "Ga", "Ga", "Ga", "P", "P", "P", "P", "P", "Ga", "Ga", "Ga", "Ga", "Ga", "As", "As", "As", "As", "As", "Ga", "Ga", "Ga", "Ga", "Ga", "P", "P", "P", "P", "P", "Ga", "Ga", "Ga", "Ga", "Ga", "As", "As", "As", "As", "As", "Ga", "Ga", "Ga", "Ga", "Ga", "P", "P", "P", "P", "P", "Ga", "Ga", "Ga", "Ga", "Ga", "As", "As", "As", "As", "As", "Ga", "Ga", "Ga", "Ga", "Ga", "P", "P", "P", "P", "P", "Ga", "Ga", "Ga", "Ga", "Ga", "As", "As", "As", "As", "As", "Al", "Al", "Al", "Al", "Al", "Al", "Al", "Al", "As", "Ni", "Ni", "Ni", "Ni", "Ni", "Ni", "Ni", "Ni", "Ni", "Al", "Al", "Al", "Al", "Al", "Al", "Al", "Al", "Al", "Ni", "Ni", "Ni", "Ni", "Ni", "Ni", "Ni", "Ni", "Ni", "Al", "Al", "Al", "Al", "Al", "Al", "Al", "Al", "Al", "Ni", "Ni", "Ni", "Ni", "Ni", "Ni", "Ni", "Ni", "Ni", "Al", "Al", "Al", "Al", "Al", "Al", "Al", "Al", "Al"], "cartesian_positions_angstrom": [[-3.991, -1.094, -16.445], [-6.577, -6.26, -16.444], [-3.898, -7.659, -16.415], [-6.611, 0.185, -16.384], [-5.243, -3.696, -16.376], [-1.301, -2.407, -16.384], [-9.185, -5.065, -16.364], [-2.596, -5.04, -16.352], [-7.854, -2.293, -16.285], [-2.032, -0.36, -15.165], [-4.62, 0.832, -15.044], [-4.601, -5.684, -14.997], [-9.772, -3.156, -14.986], [-7.207, -4.281, -14.971], [-3.231, -3.037, -14.956], [-7.17, 2.146, -14.902], [-5.887, -1.71, -14.881], [-8.596, -0.395, -14.854], [-6.585, -6.404, -13.714], [-1.396, -2.064, -13.719], [-5.088, -3.672, -13.689], [-4.048, -7.661, -13.666], [-3.929, -1.025, -13.626], [-9.013, -5.193, -13.527], [-10.552, -1.497, -13.493], [-5.571, 0.433, -12.675], [-6.655, -4.566, -12.593], [-1.991, -0.303, -12.518], [-9.449, 0.094, -12.524], [-10.007, -3.44, -12.488], [-3.948, -3.959, -11.569], [-7.513, 0.013, -11.266], [-3.924, -0.022, -11.065], [-0.08, 0.016, -11.052], [-8.153, -3.926, -10.99], [-3.936, -2.098, -9.836], [-4.001, -5.775, -9.815], [-7.787, 1.924, -9.736], [-7.8, -1.903, -9.738], [-3.975, 1.945, -9.62], [-9.86, -1.904, -8.373], [-1.969, -2.006, -8.371], [-5.845, -2.017, -8.305], [-5.882, -5.863, -8.281], [-5.917, 1.952, -8.2], [-9.828, -3.883, -6.974], [-1.969, -3.923, -6.964], [-5.892, -3.935, -6.924], [-5.895, -0.043, -6.94], [-1.963, -0.022, -6.997], [-7.861, -3.931, -5.61], [-7.861, 0.0, -5.61], [-3.93, -3.931, -5.61], [-3.93, 0.0, -5.61], [0.0, 0.0, -5.61], [-7.861, -1.965, -4.171], [-7.861, 1.965, -4.171], [-3.93, -1.965, -4.171], [-3.93, 1.965, -4.171], [-3.93, -5.896, -4.171], [-9.826, -1.965, -2.731], [-1.965, -1.965, -2.731], [-5.896, -1.965, -2.731], [-5.896, 1.965, -2.731], [-5.896, -5.896, -2.731], [-9.826, -3.931, -1.39], [-1.965, -3.931, -1.39], [-5.896, -3.931, -1.39], [-5.896, 0.0, -1.39], [-1.965, 0.0, -1.39], [-7.861, -3.931, -0.048], [-7.861, 0.0, -0.048], [-3.93, -3.931, -0.048], [-3.93, 0.0, -0.048], [0.0, 0.0, -0.048], [-7.861, -1.965, 1.39], [-7.861, 1.965, 1.39], [-3.93, -1.965, 1.39], [-3.93, 1.965, 1.39], [-3.93, -5.896, 1.39], [-9.826, -1.965, 2.83], [-1.965, -1.965, 2.83], [-5.896, -1.965, 2.83], [-5.896, 1.965, 2.83], [-5.896, -5.896, 2.83], [-9.826, -3.931, 4.172], [-1.965, -3.931, 4.172], [-5.896, -3.931, 4.172], [-5.896, 0.0, 4.172], [-1.965, 0.0, 4.172], [-7.861, -3.931, 5.513], [-7.861, 0.0, 5.513], [-3.93, -3.931, 5.513], [-3.93, 0.0, 5.513], [0.0, 0.0, 5.513], [-7.885, -1.965, 6.964], [-7.903, 1.981, 6.96], [-3.906, -1.959, 6.959], [-3.901, 1.958, 6.941], [-3.921, -5.915, 6.952], [-5.894, 2.03, 8.305], [-5.889, -1.951, 8.343], [-5.87, -5.987, 8.389], [-9.848, -1.968, 8.425], [-1.981, -1.946, 8.464], [-5.944, 0.084, 9.604], [-5.857, -3.984, 9.627], [-9.755, -3.947, 9.764], [-2.034, -3.941, 9.803], [-1.951, -0.011, 9.902], [-7.868, 0.016, 10.996], [-7.715, -3.959, 11.036], [-4.086, 0.124, 11.056], [-4.045, -3.968, 11.132], [-11.638, -4.004, 11.213], [-7.213, -1.942, 12.344], [-4.671, -1.853, 12.376], [-7.968, -5.78, 12.594], [-3.799, -5.918, 12.632], [-7.842, 1.759, 12.675], [-9.305, -4.977, 14.642], [-6.68, -6.177, 14.662], [-1.483, -2.262, 14.659], [-2.734, -4.987, 14.696], [-4.142, -1.051, 14.693], [-7.967, -2.264, 14.707], [-6.757, 0.445, 14.709], [-4.116, -7.427, 14.722], [-5.436, -3.624, 14.83], [-2.148, -0.289, 15.926], [-9.94, -3.018, 16.004], [-8.683, -0.31, 16.017], [-4.768, 0.935, 16.052], [-3.38, -3.02, 16.045], [-7.415, -4.26, 16.128], [-7.367, 2.387, 16.123], [-6.093, -1.542, 16.129], [-4.779, -5.532, 16.206], [-1.47, -2.268, 17.47], [-4.076, -0.991, 17.485], [-6.746, -6.234, 17.497], [-2.768, -4.944, 17.502], [-9.33, -4.934, 17.508], [-8.039, -2.273, 17.507], [-4.102, -7.503, 17.507], [-6.744, 0.372, 17.509], [-5.416, -3.561, 17.526], [-7.383, 2.323, 18.9], [-9.978, -2.956, 18.902], [-8.698, -0.312, 18.891], [-4.755, 0.967, 18.897], [-7.379, -4.245, 18.902], [-6.064, -1.612, 18.887], [-2.139, -0.328, 18.879], [-4.768, -5.554, 18.902], [-3.422, -2.943, 18.87], [-1.479, -2.276, 20.282], [-4.105, -7.523, 20.283], [-2.792, -4.91, 20.281], [-6.727, 0.342, 20.288], [-9.336, -4.919, 20.291], [-8.027, -2.275, 20.285], [-4.092, -0.986, 20.28], [-6.729, -6.219, 20.278], [-5.403, -3.586, 20.287], [-7.374, 2.306, 21.683], [-9.996, -2.955, 21.669], [-8.694, -0.3, 21.676], [-4.751, 0.973, 21.673], [-7.373, -4.249, 21.676], [-6.049, -1.63, 21.668], [-2.142, -0.313, 21.679], [-4.772, -5.566, 21.653], [-3.433, -2.937, 21.68], [-1.49, -2.24, 23.08], [-4.117, -7.53, 23.065], [-2.812, -4.918, 23.044], [-6.703, 0.336, 23.067], [-9.327, -4.924, 23.078], [-8.028, -2.28, 23.03], [-4.072, -0.98, 23.08], [-6.737, -6.216, 23.069], [-5.399, -3.611, 23.07]]}, "structure_relaxed_in_r2scan": {"lattice_angstrom": [[-7.861, 3.931, 0.0], [-3.93, -7.861, 0.0], [1.82, -5.789, 40.834]], "species": ["Ni", "Ni", "Ni", "Ni", "Ni", "Ni", "Ni", "Ni", "Ni", "Al", "Al", "Al", "Al", "Al", "Al", "Al", "Al", "Al", "Ni", "Ni", "Ni", "Ni", "Ni", "Ni", "Ni", "P", "P", "P", "P", "P", "Ga", "Ga", "Ga", "Ga", "Ga", "As", "As", "As", "As", "As", "Ga", "Ga", "Ga", "Ga", "Ga", "P", "P", "P", "P", "P", "Ga", "Ga", "Ga", "Ga", "Ga", "As", "As", "As", "As", "As", "Ga", "Ga", "Ga", "Ga", "Ga", "P", "P", "P", "P", "P", "Ga", "Ga", "Ga", "Ga", "Ga", "As", "As", "As", "As", "As", "Ga", "Ga", "Ga", "Ga", "Ga", "P", "P", "P", "P", "P", "Ga", "Ga", "Ga", "Ga", "Ga", "As", "As", "As", "As", "As", "Ga", "Ga", "Ga", "Ga", "Ga", "P", "P", "P", "P", "P", "Ga", "Ga", "Ga", "Ga", "Ga", "As", "As", "As", "As", "As", "Al", "Al", "Al", "Al", "Al", "Al", "Al", "Al", "As", "Ni", "Ni", "Ni", "Ni", "Ni", "Ni", "Ni", "Ni", "Ni", "Al", "Al", "Al", "Al", "Al", "Al", "Al", "Al", "Al", "Ni", "Ni", "Ni", "Ni", "Ni", "Ni", "Ni", "Ni", "Ni", "Al", "Al", "Al", "Al", "Al", "Al", "Al", "Al", "Al", "Ni", "Ni", "Ni", "Ni", "Ni", "Ni", "Ni", "Ni", "Ni", "Al", "Al", "Al", "Al", "Al", "Al", "Al", "Al", "Al"], "cartesian_positions_angstrom": [[-3.995, -1.114, -16.439], [-6.599, -6.256, -16.431], [-3.917, -7.647, -16.394], [-6.63, 0.199, -16.404], [-5.256, -3.693, -16.355], [-1.311, -2.392, -16.39], [-9.177, -5.068, -16.386], [-2.633, -5.053, -16.306], [-7.874, -2.298, -16.295], [-2.035, -0.355, -15.148], [-4.649, 0.825, -15.081], [-4.666, -5.671, -14.94], [-9.777, -3.184, -14.993], [-7.202, -4.302, -14.982], [-3.237, -3.034, -14.957], [-7.176, 2.154, -14.932], [-5.925, -1.679, -14.911], [-8.61, -0.398, -14.88], [-6.726, -6.509, -13.618], [-1.372, -2.086, -13.709], [-5.108, -3.564, -13.653], [-4.044, -7.662, -13.65], [-3.949, -1.013, -13.659], [-8.995, -5.219, -13.506], [-10.533, -1.54, -13.505], [-5.56, 0.446, -12.69], [-6.655, -4.594, -12.64], [-1.976, -0.363, -12.5], [-9.438, 0.051, -12.519], [-9.981, -3.464, -12.49], [-3.902, -3.877, -11.584], [-7.501, -0.0, -11.264], [-3.918, 0.007, -11.072], [-0.058, 0.025, -11.051], [-8.12, -3.926, -10.987], [-3.93, -2.064, -9.818], [-3.99, -5.751, -9.829], [-7.792, 1.924, -9.74], [-7.792, -1.905, -9.722], [-3.963, 1.956, -9.606], [-9.859, -1.908, -8.365], [-1.961, -1.994, -8.354], [-5.847, -2.013, -8.284], [-5.865, -5.864, -8.276], [-5.918, 1.95, -8.201], [-9.829, -3.886, -6.966], [-1.968, -3.922, -6.958], [-5.888, -3.934, -6.917], [-5.894, -0.039, -6.931], [-1.958, -0.013, -6.984], [-7.861, -3.931, -5.61], [-7.861, 0.0, -5.61], [-3.93, -3.931, -5.61], [-3.93, 0.0, -5.61], [0.0, 0.0, -5.61], [-7.861, -1.965, -4.171], [-7.861, 1.965, -4.171], [-3.93, -1.965, -4.171], [-3.93, 1.965, -4.171], [-3.93, -5.896, -4.171], [-9.826, -1.965, -2.731], [-1.965, -1.965, -2.731], [-5.896, -1.965, -2.731], [-5.896, 1.965, -2.731], [-5.896, -5.896, -2.731], [-9.826, -3.931, -1.39], [-1.965, -3.931, -1.39], [-5.896, -3.931, -1.39], [-5.896, 0.0, -1.39], [-1.965, 0.0, -1.39], [-7.861, -3.931, -0.048], [-7.861, 0.0, -0.048], [-3.93, -3.931, -0.048], [-3.93, 0.0, -0.048], [0.0, 0.0, -0.048], [-7.861, -1.965, 1.39], [-7.861, 1.965, 1.39], [-3.93, -1.965, 1.39], [-3.93, 1.965, 1.39], [-3.93, -5.896, 1.39], [-9.826, -1.965, 2.83], [-1.965, -1.965, 2.83], [-5.896, -1.965, 2.83], [-5.896, 1.965, 2.83], [-5.896, -5.896, 2.83], [-9.826, -3.931, 4.172], [-1.965, -3.931, 4.172], [-5.896, -3.931, 4.172], [-5.896, 0.0, 4.172], [-1.965, 0.0, 4.172], [-7.861, -3.931, 5.513], [-7.861, 0.0, 5.513], [-3.93, -3.931, 5.513], [-3.93, 0.0, 5.513], [0.0, 0.0, 5.513], [-7.887, -1.962, 6.962], [-7.904, 1.983, 6.954], [-3.901, -1.957, 6.957], [-3.902, 1.958, 6.938], [-3.92, -5.915, 6.946], [-5.898, 2.029, 8.305], [-5.887, -1.947, 8.345], [-5.867, -5.988, 8.394], [-9.853, -1.965, 8.43], [-1.976, -1.946, 8.477], [-5.942, 0.085, 9.599], [-5.854, -3.976, 9.612], [-9.764, -3.948, 9.749], [-2.036, -3.941, 9.8], [-1.947, -0.004, 9.9], [-7.862, 0.011, 10.997], [-7.723, -3.96, 11.009], [-4.087, 0.134, 11.054], [-4.054, -3.956, 11.132], [-11.639, -4.015, 11.217], [-7.212, -1.957, 12.33], [-4.684, -1.844, 12.373], [-7.954, -5.768, 12.598], [-3.734, -5.908, 12.624], [-7.858, 1.763, 12.674], [-9.297, -4.972, 14.652], [-6.703, -6.192, 14.68], [-1.487, -2.265, 14.668], [-2.72, -4.978, 14.702], [-4.138, -1.045, 14.705], [-7.965, -2.261, 14.713], [-6.762, 0.426, 14.722], [-4.13, -7.426, 14.727], [-5.436, -3.629, 14.826], [-2.15, -0.296, 15.951], [-9.94, -3.017, 16.003], [-8.685, -0.309, 16.036], [-4.773, 0.931, 16.061], [-3.4, -3.024, 16.046], [-7.396, -4.25, 16.134], [-7.362, 2.393, 16.111], [-6.08, -1.576, 16.127], [-4.785, -5.523, 16.194], [-1.468, -2.266, 17.455], [-4.076, -0.995, 17.484], [-6.749, -6.236, 17.493], [-2.77, -4.95, 17.496], [-9.325, -4.934, 17.488], [-8.04, -2.274, 17.503], [-4.104, -7.501, 17.493], [-6.745, 0.373, 17.491], [-5.412, -3.566, 17.534], [-7.38, 2.327, 18.895], [-9.982, -2.968, 18.885], [-8.695, -0.304, 18.865], [-4.764, 0.962, 18.868], [-7.375, -4.248, 18.906], [-6.065, -1.608, 18.882], [-2.135, -0.328, 18.856], [-4.772, -5.556, 18.908], [-3.418, -2.95, 18.878], [-1.478, -2.268, 20.281], [-4.106, -7.526, 20.286], [-2.786, -4.922, 20.278], [-6.727, 0.34, 20.284], [-9.337, -4.927, 20.287], [-8.031, -2.27, 20.281], [-4.09, -0.981, 20.282], [-6.738, -6.23, 20.28], [-5.402, -3.582, 20.29], [-7.372, 2.295, 21.684], [-9.99, -2.964, 21.675], [-8.689, -0.294, 21.662], [-4.759, 0.97, 21.677], [-7.379, -4.252, 21.671], [-6.054, -1.622, 21.669], [-2.148, -0.304, 21.697], [-4.777, -5.574, 21.657], [-3.429, -2.94, 21.679], [-1.484, -2.239, 23.07], [-4.113, -7.539, 23.059], [-2.804, -4.928, 23.024], [-6.708, 0.335, 23.08], [-9.327, -4.937, 23.077], [-8.029, -2.273, 23.029], [-4.083, -0.98, 23.077], [-6.757, -6.219, 23.07], [-5.401, -3.596, 23.059]]}}], "notes_on_the_results": {"notes": ["in cells 1 and 4 the two interfaces together are rich in the semiconductor's anions, as the search could choose among a face's endings and add atoms; a real contact with fewer to draw on could have another barrier", "the search could add or remove atoms at the chemical potentials given, as if from a reservoir, and the interface energy includes what that gained; had the two crystals been their only source, with pure elements left over or the alloy's proportions shifted, the same cells would give 1.51 J/m², or less if those elements reacted in turn", "along (001) this ordered alloy is a stack of pure planes, and the search tried only three of each face's four endings, so which parent compound's layer meets the contact, and a surplus of up to a plane, may come from that limit or from only a slight preference"]}, "run_times": ["structure search with the learned potential PET-MAD, 5 runs (115 to 222 atoms): 634 to 929 s each on 16 vCPUs (AMD EPYC).", "r²SCAN relaxation in our DFT code, 4 runs (115 to 222 atoms): 176 to 640 s each on 16 vCPUs (AMD EPYC, Intel Xeon).", "r²SCAN single point in our DFT code (142 atoms): 1,991 s on 16 vCPUs (Intel Xeon).", "r²SCAN single point in our DFT code, 2 runs (183 to 222 atoms): 149 to 242 s each on 60 vCPUs (AMD EPYC, Intel Xeon).", "r²SCAN single point in our DFT code (115 atoms): 246 s on 16 vCPUs (AMD EPYC)."]}